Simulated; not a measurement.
{"formula": "Hg3SiS2F6", "space_group": "P-3m1", "property": "phonon spectrum", "method": {"name": "harmonic phonons by finite displacements in r²SCAN+rVV10", "program": "Our DFT code for the forces and phonopy 4.13 for the interpolation, with our own scripts for the force constants and sums", "known_error": "In our tests of r²SCAN, 11 of 136 crystals with a measured structure had an imaginary mode, and in 7 crystals whose lowest mode was at 20i to 73i cm⁻¹, VASP's lay within 9 cm⁻¹ of it."}, "notes": ["The force constants are from frozen waves at 4 distinct wavevectors, on a superlattice that is at least 8 Å across.", "The LO–TO splitting is from Born charges and ε∞ found by perturbation theory in our DFT code with r²SCAN.", "The optical frequencies at Γ are without the shift of the longitudinal modes.", "The zone's boundary is listed only where a wave doubles the cell.", "The dispersion's lines are in the reciprocal axes of the conventional cell, and run from Γ up to the wave that doubles the primitive cell. A point with * is interpolated, which is least sure for the lowest branches, and can make a real mode imaginary. At ζ = 0 the longitudinal modes have their shift for that direction. On a superlattice under 10 Å across, a low mode with * can be off by half or more, as one was in our test of HfVGe. A mode with * that lies below the lowest calculated one may be the interpolation's own error.", "A negative frequency is an imaginary one.", "The values leave out spin–orbit coupling.", "The remaining notes are on the crystal's structure and ground state.", "The gap of a halide in r²SCAN+rVV10 is typically 25 to 35% too narrow, by our tests."], "caution": "Some of these results are doubtful; see the notes after them.", "values": {"has_imaginary_modes": true, "most_imaginary_frequency_cm-1": -47, "most_imaginary_at": "M", "highest_frequency_cm-1": 763, "optical_frequencies_at_gamma_cm-1": [-33, 7, 13, 45, 45, 70, 70, 91, 91, 106, 106, 123, 242, 262, 262, 266, 323, 339, 339, 384, 384, 388, 388, 395, 449, 468, 468, 477, 477, 666, 674, 709, 709], "highest_longitudinal_frequency_at_gamma_cm-1": 763, "frequencies_at_zone_boundary_cm-1": {"M": [-47, 11, 14, 19, 29, 45, 46, 62, 71, 82, 86, 86, 90, 108, 113, 261, 263, 270, 274, 296, 356, 367, 370, 370, 383, 384, 398, 452, 467, 472, 478, 480, 666, 673, 712, 749], "L": [-10, 31, 41, 44, 51, 51, 62, 63, 76, 82, 86, 94, 103, 107, 127, 235, 237, 261, 276, 303, 348, 358, 369, 376, 379, 389, 390, 474, 475, 476, 477, 491, 662, 697, 701, 713], "A": [9, 23, 23, 33, 41, 51, 51, 77, 77, 94, 94, 106, 106, 118, 132, 233, 233, 250, 262, 328, 344, 344, 369, 373, 373, 395, 395, 474, 474, 474, 477, 477, 662, 699, 699, 751]}, "dispersion_cm-1": {"(ζ, 0, 0)": {"ζ = 0": [-33, 0, 0, 0, 7, 13, 45, 47, 70, 81, 91, 91, 107, 123, 137, 242, 262, 264, 266, 323, 339, 339, 384, 384, 388, 391, 395, 449, 468, 468, 477, 481, 666, 674, 709, 763], "ζ = 1/4*": [-40, -9, 10, 16, 29, 42, 46, 47, 70, 83, 85, 89, 100, 115, 125, 251, 263, 267, 268, 311, 346, 352, 379, 381, 384, 385, 398, 450, 468, 470, 477, 481, 666, 674, 710, 756], "ζ = 1/2": [-47, 11, 14, 19, 29, 45, 46, 62, 71, 82, 86, 86, 90, 108, 113, 261, 263, 270, 274, 296, 356, 367, 370, 370, 383, 384, 398, 452, 467, 472, 478, 480, 666, 673, 712, 749]}, "(ζ, ζ, 0)": {"ζ = 0": [-33, 0, 0, 0, 7, 13, 45, 47, 70, 81, 91, 91, 107, 123, 137, 242, 262, 264, 266, 323, 339, 339, 384, 384, 388, 391, 395, 449, 468, 468, 477, 481, 666, 674, 709, 763], "ζ = 1/3*": [-48, 3, 17, 17, 37, 37, 47, 62, 76, 82, 82, 92, 92, 104, 104, 264, 264, 270, 283, 283, 357, 371, 372, 372, 382, 382, 397, 453, 467, 467, 479, 479, 666, 674, 730, 730], "ζ = 1/2": [-47, 11, 14, 19, 29, 45, 46, 62, 71, 82, 86, 86, 90, 108, 113, 261, 263, 270, 274, 296, 356, 367, 370, 370, 383, 384, 398, 452, 467, 472, 478, 480, 666, 673, 712, 749]}, "(0, 0, ζ)": {"ζ = 0": [-33, 0, 0, 0, 13, 45, 45, 57, 70, 70, 91, 91, 107, 107, 123, 242, 262, 262, 266, 326, 339, 339, 384, 384, 388, 388, 395, 454, 468, 468, 477, 477, 666, 709, 709, 731], "ζ = 1/4*": [4, 4, 10, 17, 28, 48, 48, 69, 69, 93, 93, 100, 110, 110, 120, 246, 248, 248, 264, 327, 342, 342, 378, 378, 380, 392, 392, 466, 470, 470, 478, 478, 664, 704, 704, 741], "ζ = 1/2": [9, 23, 23, 33, 41, 51, 51, 77, 77, 94, 94, 106, 106, 118, 132, 233, 233, 250, 262, 328, 344, 344, 369, 373, 373, 395, 395, 474, 474, 474, 477, 477, 662, 699, 699, 751]}}, "density_of_states": {"bin_width_cm-1": 40, "percent_of_modes": [10, 15, 14, 1, 0, 1, 9, 3, 5, 15, 0, 12, 2, 0, 0, 0, 3, 6, 2, 0], "percent_imaginary": 1.7}, "mean_frequency_cm-1": null, "zero_point_energy_meV_per_atom": null, "vibrational_entropy_J_per_K_mol_atoms": null, "isochoric_heat_capacity_J_per_K_mol_atoms": null}, "structure": {"cell": {"a": 7.291, "c": 4.421}, "sites": [["Hg", "3e", 0.5, 0, 0], ["Si", "1b", 0, 0, 0.5], ["S", "2d", "1/3", "2/3", 0.241], ["F", "6i", 0.1104, 0.8896, 0.282]], "relaxed_in": "r²SCAN+rVV10", "starting_structure": "a calculated one from the Materials Project"}, "ground_state": {"method": "r²SCAN+rVV10", "program": "our DFT code", "energy_above_hull_meV_per_atom": 53, "magnetic_order": "none"}, "notes_on_the_results": {"notes": ["There are imaginary modes at 3 of the 4 wavevectors that were calculated. The lowest calculated mode is 47i cm⁻¹ at M. It has 99% of its kinetic energy on F, and moves the atoms mostly perpendicular to c. F moves furthest. So the crystal would distort at 0 K, unless zero-point motion prevents it. Heat can make such a structure stable, which harmonic phonons can't show.", "The sums over the modes don't count as values, since they need every mode to be real. With every imaginary mode, which is 1.7% of all, taken as a real one of the same size, the sums over the zone give a mean frequency of 280 cm⁻¹, a zero-point energy of 52.1 meV per atom, and at 298 K an entropy of 31.6 and a heat capacity of 20.5 J/(K·mol of atoms). The lowest gap in the spectrum runs from 137 to 233 cm⁻¹.", "The remaining notes are on the crystal's structure and ground state.", "The crystal lies 53 meV per atom above another structure of this formula, one from Alexandria in space group C2/m."]}, "run_times": {"this_property": ["Our DFT code, r²SCAN+rVV10 single point, 13 runs (12 atoms, 72 k-points): 14 to 23 s each on 4 vCPUs (AMD EPYC), summing to 4.2 min.", "Our DFT code, r²SCAN+rVV10 single point, 28 runs (24 atoms, 36 k-points): 9 to 19 s each on 16 vCPUs (AMD EPYC), summing to 6.3 min.", "Our DFT code, r²SCAN DFPT permittivity and Born charges with their ground state (12 atoms, 60 k-points, further k-points of its own for the field's response): 15 s on 16 vCPUs (AMD EPYC).", "phonopy, phonon spectrum and thermal properties from given force constants (12 atoms): 5 s on 4 vCPUs (AMD EPYC).", "phonopy, phonon density of states from given force constants (12 atoms): 2 s on 4 vCPUs (AMD EPYC).", "phonopy, phonon dispersion from given force constants (12 atoms): 2 s on 4 vCPUs (AMD EPYC).", "Together these used 2.0 vCPU-hours."]}}